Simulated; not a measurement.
{"series": "Adatoms on Cu(100) with Ag in a quarter of its top layer", "what_changes": "the adatom", "about": "These values are gathered from the members' own records, and the series may have further members that aren't given here. A pair of members is compared in the methods that have both. The methods disagree on it if two put it in opposite orders, each by more than any stated margin, and it's otherwise too close to tell if one is within that margin. Signs are counted likewise. A percentage is null where the mean size is within the margin. Agreement between methods doesn't show that they're right.", "quantities": [{"quantity": "barrier for hopping, in the easiest direction, in eV", "methods_and_checks": ["Plane-wave PAW in the DFT code. Sites and paths were searched on a learned potential that was corrected to each member's first method, and were converged in every semilocal one, while any hybrid's values are single points. A barrier for hopping is the highest saddle on the lowest route that was found from the adatom's lowest site to a copy of it, less that site's energy. On flat faces, mostly of metals, r²SCAN+rVV10's barriers have a median error of 26% against 87 measurements, which misses our mark of 20%. No strained, capped, alloyed or partly covered metal was among them."], "members": [{"member": "Co", "r²SCAN+rVV10": 0.665, "PBEsol": 0.783, "RPBE": 0.596}, {"member": "Cu", "r²SCAN+rVV10": 0.646, "PBEsol": 0.663, "RPBE": 0.53}, {"member": "Mo", "note": "Its own record lists a doubt, and the adatom is only metastable on the surface. A rearranged structure has an adsorption energy of -3.14 eV in r²SCAN+rVV10.", "r²SCAN+rVV10": 0.401, "PBEsol": 0.544, "RPBE": 0.413}, {"member": "Ru", "note": "Its own record lists a doubt, and the adatom is only metastable on the surface. A rearranged structure has an adsorption energy of -4.69 eV in r²SCAN+rVV10.", "r²SCAN+rVV10": 0.611, "PBEsol": 0.794, "RPBE": 0.633}, {"member": "W", "note": "Its own record lists a doubt, and the adatom is only metastable on the surface. A rearranged structure has an adsorption energy of -5.00 eV in r²SCAN+rVV10.", "r²SCAN+rVV10": 0.624, "PBEsol": 0.784, "RPBE": 0.617}], "agreement": {"margin": 0.02, "all methods": {"on_each_member's_sign": {"agree": 5, "disagree": 0}, "on_each_pair's_order": {"agree": 4, "disagree": 4, "too_close_to_tell": 2}}, "PBEsol against r²SCAN+rVV10": {"on_each_member's_sign": {"agree": 5, "disagree": 0}, "on_each_pair's_order": {"agree": 4, "disagree": 2, "too_close_to_tell": 4}, "mean_difference": 0.124, "mean_absolute_difference_as_percent_of_the_mean_size": 21.1, "mean_absolute_difference_in_changes_between_members_as_percent_of_their_mean_size": 66.4}, "RPBE against r²SCAN+rVV10": {"on_each_member's_sign": {"agree": 5, "disagree": 0}, "on_each_pair's_order": {"agree": 4, "disagree": 4, "too_close_to_tell": 2}, "mean_difference": -0.0316, "mean_absolute_difference_as_percent_of_the_mean_size": 7.7, "mean_absolute_difference_in_changes_between_members_as_percent_of_their_mean_size": 63.4}}}, {"quantity": "adsorption energy, in eV", "methods_and_checks": ["Plane-wave PAW in the DFT code. Sites and paths were searched on a learned potential that was corrected to each member's first method, and were converged in every semilocal one, while any hybrid's values are single points. An adsorption energy is from the clean slab and the free atom, and is negative where the atom binds. Against 26 measured adsorption energies of metal atoms, nearly all on metals, r²SCAN+rVV10's median error is 26% (0.53 eV; always guessing the measured median gives 15%), and it binds too strongly in 21. That misses our mark of 10%."], "members": [{"member": "Co", "r²SCAN+rVV10": -3.25, "PBEsol": -3.515, "RPBE": -2.447}, {"member": "Cu", "r²SCAN+rVV10": -3.273, "PBEsol": -3.23, "RPBE": -2.356}, {"member": "Mo", "note": "Its own record lists a doubt, and the adatom is only metastable on the surface. A rearranged structure has an adsorption energy of -3.14 eV in r²SCAN+rVV10.", "r²SCAN+rVV10": -2.526, "PBEsol": -2.959, "RPBE": -2.004}, {"member": "Ru", "note": "Its own record lists a doubt, and the adatom is only metastable on the surface. A rearranged structure has an adsorption energy of -4.69 eV in r²SCAN+rVV10.", "r²SCAN+rVV10": -3.598, "PBEsol": -4.228, "RPBE": -2.91}, {"member": "W", "note": "Its own record lists a doubt, and the adatom is only metastable on the surface. A rearranged structure has an adsorption energy of -5.00 eV in r²SCAN+rVV10.", "r²SCAN+rVV10": -3.278, "PBEsol": -3.835, "RPBE": -2.715}], "agreement": {"margin": 0.02, "all methods": {"on_each_member's_sign": {"agree": 5, "disagree": 0}, "on_each_pair's_order": {"agree": 8, "disagree": 1, "too_close_to_tell": 1}}, "PBEsol against r²SCAN+rVV10": {"on_each_member's_sign": {"agree": 5, "disagree": 0}, "on_each_pair's_order": {"agree": 8, "disagree": 1, "too_close_to_tell": 1}, "mean_difference": -0.368, "mean_absolute_difference_as_percent_of_the_mean_size": 12.1, "mean_absolute_difference_in_changes_between_members_as_percent_of_their_mean_size": 75.4}, "RPBE against r²SCAN+rVV10": {"on_each_member's_sign": {"agree": 5, "disagree": 0}, "on_each_pair's_order": {"agree": 8, "disagree": 1, "too_close_to_tell": 1}, "mean_difference": 0.699, "mean_absolute_difference_as_percent_of_the_mean_size": 21.9, "mean_absolute_difference_in_changes_between_members_as_percent_of_their_mean_size": 47.4}}}]}